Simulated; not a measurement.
{"formula": "Ti2Ag", "space_group": "I4/mmm", "property": "electric field gradients and quadrupole couplings", "method": {"name": "r²SCAN", "program": "dft", "known_error": "In our tests on 74 crystals, 83 quadrupole couplings of various elements lay typically 10% from the measured ones, and within 25% four times in five, though small ones can be far off."}, "notes": ["The gradients are for atoms at rest. Vzz is the tensor's principal value of largest size. A coupling is the size of eQVzz/h, for the isotope's tabulated quadrupole moment Q (Stone, IAEA, INDC(NDS)-0833, 2021)."], "caution": "Some of these results are doubtful; see the notes after them.", "values": {"sites": {"Ti": {"Vzz_1e21_V_per_m2": 0.69, "asymmetry": 0.0, "Vzz_axis": "along c", "isotope": "49Ti", "quadrupole_coupling_size_MHz": 4.15, "highest_NQR_line_MHz": 0.888}, "Ag": {"Vzz_1e21_V_per_m2": -4.73, "asymmetry": 0.0}}}, "structure": {"cell": {"a": 2.936, "c": 11.888}, "sites": [["Ti", "4e", 0, 0, 0.3284], ["Ag", "2a", 0, 0, 0]], "relaxed_in": "r²SCAN", "starting_structure": "a calculated one from the Materials Project"}, "ground_state": {"method": "r²SCAN", "program": "dft", "energy_above_hull_meV_per_atom": 0, "magnetic_order": "none"}, "notes_on_the_results": {"notes": ["At Ag, a coarser mesh of k-points may change the gradient by up to a quarter, or by 0.04 × 10²¹ V/m² where it is small."]}, "run_times": {"this_property": ["r²SCAN single point with electric field gradients (3 atoms, 19,773 k-points): 10 s on 16 vCPUs (AMD EPYC).", "r²SCAN single point with electric field gradients (3 atoms, 8,000 k-points): 13 s on 4 vCPUs (AMD EPYC).", "Together these used 3.5 vCPU-minutes."]}}